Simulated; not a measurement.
{"formula": "Mn2Rh4GaAl", "space_group": "P4/mmm", "property": "a calculation that gave no result", "of": {"calculation": "magnetocrystalline anisotropy", "settings": {"functional": "r2SCAN", "self-consistent": false}}, "method": {"name": "magnetocrystalline anisotropy, for the crystal as relaxed in r²SCAN", "program": "dft"}, "notes": ["The remaining notes are on the crystal's structure and ground state.", "r²SCAN can give a metal moments that are too large, or that the real one lacks, and can choose the wrong order."], "caution": "The crystal's structure or ground state is in some doubt; see the notes after the results.", "structure": {"cell": {"a": 4.255, "c": 6.022}, "sites": [["Mn", "1a", 0, 0, 0], ["Mn", "1d", 0.5, 0.5, 0.5], ["Rh", "4i", 0, 0.5, 0.2488], ["Ga", "1b", 0, 0, 0.5], ["Al", "1c", 0.5, 0.5, 0]], "relaxed_in": "r²SCAN", "starting_structure": "a calculated one from the Open Quantum Materials Database"}, "ground_state": {"method": "r²SCAN", "program": "dft", "energy_above_hull_meV_per_atom": 0, "magnetic_order": "antiferromagnetic"}, "notes_on_the_results": {"notes": ["The anisotropy is not settled, since the spins' response to spin–orbit coupling comes out unstable. An unstable response may be the method's fault, or the calculated collinear order may be no minimum.", "The remaining notes are on the crystal's structure and ground state.", "In its magnetic order, a distortion strains the crystal by up to 0.2%, which is averaged out in the structure that is given."]}, "run_times": {"this_calculation": ["r²SCAN single point with force-theorem magnetic anisotropy, stopped by an error, 3 runs (16 atoms, 180 k-points, spin-polarised): 60 to 83 s each on 16 vCPUs (AMD EPYC), summing to 3.7 min."]}}